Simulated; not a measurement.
{"material": "amorphous Si₆₂Ba₃₈ oxide", "nominal_atomic_percent": {"Ba": 14.5, "O": 61.83, "Si": 23.66}, "how_its_cells_were_made": "The learned potential PET-MAD-S 1.6 cooled 6 melts of about 101 atoms (starting temperature 3800 to 4400 K) at 85 to 96 K/ps, with its pressure corrected to DFT's, to 45% of their starting temperature, and then to 300 K in a few ps. VASP, in r²SCAN+rVV10 without spin, then relaxed each glass's atoms and volume at 0 K. Springs kept the hot anions from pairing. So fast a quench leaves more disorder than a real glass has, and the composition may really crystallise or unmix.", "cell": "Number 5 of 6. One cell's values scatter about the glass's.", "atoms_in_the_cell": {"Ba": 15, "O": 63, "Si": 24}, "structure": {"method": "A learned potential's quench, last relaxed in r²SCAN+rVV10 by our DFT code.", "cubic_cell_side_angstrom": 11.609, "positions_angstrom": {"Ba": [[2.33, 10.39, 6.74], [11.56, 1.91, 2.21], [8.05, 0.83, 6.49], [4.61, 7.8, 7.85], [2.76, 10.13, 10.87], [9.69, 10.16, 0.29], [3.54, 8.01, 3.3], [7.91, 7.05, 5.86], [3.29, 2.27, 10.66], [9.87, 10.03, 4.33], [10.94, 4.53, 10.37], [1.12, 2.4, 6.75], [6.82, 4.66, 9.36], [8.26, 6.47, 1.64], [4.05, 0.5, 3.54]], "O": [[2.81, 7.32, 5.67], [11.35, 6.92, 7.77], [4.14, 10.37, 8.61], [11.26, 10.76, 9.66], [0.57, 7.2, 10.32], [6.98, 1.89, 0.19], [11.32, 10.94, 2.24], [8.29, 9.18, 2.31], [4.08, 3.21, 2.88], [1.73, 0.52, 8.76], [4.56, 9.94, 5.41], [5.84, 5.0, 2.19], [7.36, 7.38, 8.48], [7.32, 8.55, 10.84], [0.7, 8.98, 0.77], [8.56, 2.75, 8.78], [3.41, 1.18, 6.39], [7.41, 9.81, 5.6], [5.08, 3.93, 11.43], [7.03, 11.02, 0.96], [9.49, 1.85, 11.2], [2.73, 5.1, 4.14], [6.16, 5.58, 6.9], [2.56, 3.45, 8.53], [5.71, 0.07, 10.35], [5.85, 1.26, 5.32], [10.3, 10.72, 7.05], [6.75, 9.97, 8.63], [1.93, 2.38, 4.05], [8.52, 3.4, 4.65], [5.94, 7.92, 4.46], [0.94, 0.9, 11.27], [1.75, 8.73, 8.55], [9.12, 5.79, 3.76], [1.8, 4.02, 1.98], [6.04, 10.32, 3.33], [2.45, 10.33, 2.14], [8.9, 2.63, 1.99], [5.73, 0.72, 7.87], [5.26, 3.09, 7.1], [11.03, 1.73, 9.18], [5.83, 8.67, 1.34], [8.96, 0.15, 9.16], [2.06, 6.13, 8.43], [3.58, 5.81, 1.1], [10.23, 7.4, 0.39], [0.7, 8.92, 3.59], [9.24, 9.22, 9.15], [10.0, 5.28, 6.04], [5.98, 6.42, 0.06], [4.43, 5.42, 9.1], [6.61, 2.58, 3.07], [1.8, 4.45, 11.07], [11.3, 4.26, 8.03], [8.73, 0.86, 3.91], [1.0, 5.28, 6.03], [1.03, 6.39, 1.14], [4.61, 8.41, 10.54], [11.02, 3.71, 4.03], [5.45, 4.39, 4.72], [4.64, 0.71, 0.97], [3.56, 4.97, 6.61], [8.4, 4.24, 11.58]], "Si": [[3.11, 4.9, 8.45], [11.3, 5.45, 7.0], [0.92, 9.83, 2.3], [1.02, 7.35, 8.75], [10.0, 10.57, 8.6], [7.66, 8.74, 9.22], [9.77, 4.53, 4.53], [5.21, 4.49, 6.31], [0.19, 7.5, 0.28], [6.04, 0.55, 0.28], [8.34, 2.72, 0.45], [0.51, 0.6, 9.76], [5.85, 8.05, 11.42], [5.55, 3.78, 3.24], [5.07, 5.2, 0.72], [8.19, 2.3, 3.47], [2.46, 5.8, 5.6], [4.95, 1.51, 6.61], [9.42, 1.68, 9.54], [6.84, 9.79, 2.04], [2.08, 5.17, 0.84], [2.56, 3.66, 3.38], [6.01, 9.5, 4.84], [5.54, 11.05, 8.86]]}}, "density": {"method": "The volume that VASP's r²SCAN+rVV10 gave after the learned potential's quench.", "known_error": "It was 4% from the measured density (root mean square) in 45 oxide glasses and dense films.", "g_per_cm3": 3.97}, "thermal_conductivity": {"method": "Calculated by the harmonic theory of Allen and Feldman, in r²SCAN+rVV10 without spin, by our plane-wave PAW DFT code. That relaxed the cell's atoms again at its volume, to 0.003 eV/Å, and found its force constants by perturbation theory, at 500 eV and Γ. They were interpolated to 4×4×4 wavevectors, with the long-ranged forces of the Born charges. A mode's diffusivity sums its couplings to the others by the heat flux, and we gave that sum's delta function a Gaussian's standard deviation of 1.2 meV, which is four spacings of the lower half of the modes. The modes have Bose–Einstein statistics, and the structure is frozen at every temperature. Anharmonicity, the long free paths of sound waves, any electrons' heat and a film's interfaces are left out.", "known_error": "It usually reads low, and it failed its check on films. For about 55 bulk oxide glasses at room temperature, it gave a median 0.8 of the measured value, and 0.65 to 1.1 for eight in ten. About a quarter of those were measured as diffusivities, which we multiplied by our own heat capacities. For 19 oxide and nitride films the median was 0.8 too, but that range was 0.5 to 1.6, and it predicted the changes between one laboratory's films no better than assuming none. In–Zn and In–Ga–Zn oxides read 0.45 to 0.75, and no oxide of Hf or Zr could be checked. Other temperatures are nearly unchecked, and the cold values can be much lower still, as Si₃N₄'s was at 100 K.", "at_300_k_w_per_m_k": 0.535, "along_x_y_and_z_at_300_k_w_per_m_k": [0.486, 0.481, 0.639], "by_temperature_w_per_m_k": {"100 K": 0.314, "150 K": 0.4, "200 K": 0.459, "250 K": 0.502, "300 K": 0.535, "400 K": 0.581, "500 K": 0.61, "600 K": 0.629}}, "dielectric_response": {"method": "Perturbation theory in r²SCAN+rVV10 by our DFT code, on a shifted 2×2×2 mesh, with the ions' part from the harmonic modes at Γ. One soft mode can dominate that part in a cell.", "known_error": "These weren't themselves checked against measurements. In 356 oxide cells both constants were a median 2% above those of a method in VASP, whose static constant erred by about 25% against measured oxides. That one was 1.6 to 1.8 times too high for five of nine films with much La or Zr, and only 0.4 to 0.6 of the four highest measured constants, those of Nb₂O₅, SrTa₂O₆, LaLuO₃ and a bismuth borate.", "electronic_dielectric_constant": 2.76, "static_dielectric_constant": 10.2, "mean_born_charges_e": {"Ba": 2.65, "O": -1.82, "Si": 3.13}}, "run_times": ["r²SCAN+rVV10 relaxation, perturbation theory with a field and Allen–Feldman sums in our DFT code (102 atoms): 639 s on 16 vCPUs (AMD EPYC)."]}